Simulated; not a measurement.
{"step": "SiCl4* → SiCl3* + Cl*", "covered_by": "iPr-dad*, 1 in the cell, or 0.6 a nm²", "abbreviations": {"iPr-dad": "1,4-diisopropyl-1,4-diazabutadiene, C8H16N2"}, "face": "CoSi(100)", "about": "Part of a network of reactions for the thermal atomic layer deposition of CoSi on itself. The slab was cut from the crystal at rev-vdW-DF2's lattice (a = 4.419 Å), and is 7.5 Å thick, with its lowest 50% of atoms held and Co and Si outermost. In rev-vdW-DF2 it had the lowest surface energy, by only 1 to 3%, of 29 endings of 6 low-index faces that aren't polar, each in its smallest cell, at chemical potentials midway between those of the film's equilibria with its two neighbouring solids. In rev-vdW-DF2's tests of this slab with Cl, CO and an adatom, a finer k-mesh than the energies' moved an energy of adsorption by up to 0.008 eV (0.5%), a wider cell (where the site was the same) by 0.005 eV (0.3%), and more held layers by 0.01 eV (0.7%), where the percentages are of those energies' mean size. The clean slab has no moment in rev-vdW-DF2, but r²SCAN+rVV10 has a magnetic state that is 20 meV an atom lower, which isn't used.", "method": "Plane-wave PAW DFT in our DFT code. rev-vdW-DF2 made the structures and vibrations, from starts that learned potentials proposed, and r²SCAN+rVV10, optB88-vdW and RPBE are single points on those structures. optB88-vdW is close kin to rev-vdW-DF2, so their agreement shows little. RPBE has no dispersion, so it binds large fragments too weakly, to the slab and to each other. A star marks what is adsorbed. Energies are electronic, with no zero-point energy unless they say so. PET-MAD ran with D3 dispersion. The slab is Co64Si64, with its lowest 64 atoms held, in a cell of 1.56 nm² by 25 Å, with a dipole correction. Its k-mesh is 2×2 shifted for structures and 2×2 shifted for energies, which are extrapolated from a Gaussian smearing of 0.2 eV. Each energy had a search for lower electronic states. rev-vdW-DF2's also tested for a magnet, and the other methods have spin only where it found one. In a bond or a structure the slab's atoms are marked (s) and the layer's (l), and z is from the slab's highest atom under the layer alone. Atoms count as bonded within 1.22 times the sum of their covalent radii plus 0.1 Å, and hollows of different stacking aren't told apart. Wavenumbers are with the slab held still, so by the reduced mass the stretch of a bond to one of its atoms is too low, by up to about half where that atom is much the lighter. The layer is held still too, so the stretch of a heavy atom's bond to one of its light atoms can be several times too low. The layer's copies are spectators, and whatever the equation names is added to them. Every structure has that same count, which stay whole on the slab but are arranged anew, and its energy is taken against the layer alone, as its own search arranged it, which needn't be the lowest way. What is added can squeeze the spectators into the rest of a small cell, which can cost more than on a wide face at this coverage. Only a metal atom that is added, bare or in a complex, may bond to spectators, and not if one of its ligands is their like. Any other bond to one counts as another species, and so as another step. Whether such a layer would form, or last at a process's temperature, isn't tested here. Each reactant and product is at its lowest found, in a cell of its own with the whole layer. But SiCl4* was sought by landing the free molecule, so a lower form may lie behind a barrier. A path may pass through such a form, and the values still count from the given one.", "the_layer_alone_in_rev-vdW-DF2": {"copies_by_their_bonds": {"C to 1 Co; C to 1 Co and 1 Si; N to 1 Co and 1 Si; N to 1 Si": 1}}, "search": "The learned potential PET-MAD began 18 scans and 40 guesses with the bonds half made, tried tops in 48 further arrangements of the spectators, and refined the lowest. DFT tried 3 of its lowest paths, and a lower one may exist. Moves between sites, of the spectators too, are taken to be faster than the step.", "known_errors": ["Against 15 barriers of small molecules on Ru, Rh, Ir and NiAl, derived from measurements (three are those of functionals that match molecular beams, one of them RPBE), the mean absolute error was 0.41 eV (46% of the mean size) in rev-vdW-DF2, 0.50 (55%) in r²SCAN+rVV10, 0.35 (39%) in optB88-vdW and 0.16 (18%) in RPBE. On average rev-vdW-DF2 put the 7 from the gas 0.56 eV (77%) too low, the 5 splittings on the surface 0.29 eV (31%) too low and the 3 recombinations 0.28 eV (22%) too high. In rev-vdW-DF2, 29 differences between them of over 0.2 eV (0.87 on average) were 58% off, and 86% had the right sign. So rev-vdW-DF2 missed our pass mark (0.2 eV and 25%, with differences under 50% off and 85% right in sign). RPBE met it. Trends between faces are barely tested. No measured case had a halogen, a precursor or a large ligand, or was on Mo or a silicide.", "That check is of clean faces. Among spectators only two values were checked, water's binding among O on Ru and CO's barrier to burning among O on Rh (with 0.44 of a layer, against the measured 0.5), and the mean absolute error was 0.18 eV (20% of the mean size) in rev-vdW-DF2, 0.33 (37%) in r²SCAN+rVV10, 0.18 (21%) in optB88-vdW and 0.27 (30%) in RPBE. These are too few for a pass.", "A lower arrangement may exist. A fragment that is no step's reactant has seldom had such a start.", "Of 161 random states and tops on covered faces, a search twice as long from another seed found one lower by over 0.1 eV for 29 (18%), by 1.12 eV at most, and only a higher one for 25. It found one for 1 of the 2 that had none.", "In 14 random cases with no spin in the narrower cells, VASP's r²SCAN+rVV10 gave the saddles' heights over their two ends within 0.008 eV of this program's on average (1.0% of their mean size), and 0.04 eV at worst."], "outcome": "The top is a saddle that was converged on DFT's forces, with a negative curvature along its mode. DFT relaxations from its two sides gave the structures before and after it. Those could stop at 0.05 eV/Å, so either may be a shelf and no true minimum. It's the highest point of a path of several stages, not all of which DFT followed. The reactants are still whole on both sides of this saddle, so it only changes how they're bound. A further search went on from there towards the products, and its top lies 1.01 eV lower in rev-vdW-DF2.", "top_above_the_reactants_eV": {"covered": {"rev-vdW-DF2": 0.27, "r²SCAN+rVV10": 0.32, "optB88-vdW": 0.31, "RPBE": 0.54, "range": "0.27 eV, 75% of their mean size (0.05 eV without RPBE)"}, "clean": {"rev-vdW-DF2": 0.52, "r²SCAN+rVV10": 0.64, "optB88-vdW": 0.57, "RPBE": 0.82}}, "top_above_the_free_molecule_eV": {"covered": {"rev-vdW-DF2": -0.42, "r²SCAN+rVV10": -0.47, "optB88-vdW": -0.51, "RPBE": 1.0, "range": "1.51 eV, 252% of their mean size (0.09 eV without RPBE)", "signs": "differ, but only by RPBE's"}, "clean": {"rev-vdW-DF2": -0.11, "r²SCAN+rVV10": -0.1, "optB88-vdW": -0.15, "RPBE": 1.08}}, "rise_of_the_top_from_the_clean_face_eV": {"rev-vdW-DF2": -0.32, "r²SCAN+rVV10": -0.37, "optB88-vdW": -0.36, "RPBE": -0.08, "range": "0.29 eV, 103% of their mean size (0.05 eV without RPBE)", "signs": "agree"}, "rates": {"about": "By transition-state theory, at kT/h over the highest in free energy of the top and the two sides, with no tunnelling, diffusion or count of equivalent paths. Where two fragments meet, a constant is per site, and is to be multiplied by both coverages. The adsorbate's atoms vibrate harmonically on a rigid slab, with imaginary modes and those under 50 cm⁻¹ raised to that, which understates the entropy of what is loosely bound. They leave out the layer's own vibrations and the entropy of its arrangements. The products apart have no energy here, so no rise to them is counted.", "°C": [200, 300, 400], "forward": {"rev-vdW-DF2_zero_point_change_to_the_top_eV": -0.02, "rev-vdW-DF2_prefactor_over_the_top_at_300_°C_per_s": "2.0e+12", "log10_rate_constant_per_s": {"rev-vdW-DF2": [9.7, 10.1, 10.5], "r²SCAN+rVV10": [9.1, 9.7, 10.1], "optB88-vdW": [9.2, 9.8, 10.2], "RPBE": [6.8, 7.8, 8.5], "range": [2.9, 2.3, 2.0], "range_without_RPBE": [0.6, 0.4, 0.4]}}, "from_the_gas": {"about": "Of an ideal gas that is trapped at every collision, and then either leaves or takes this step, on 15 sites a nm². It assumes a free way to where the path begins, which may be a ready hole in the layer, so the real chance may be orders of magnitude lower.", "collisions_per_site_and_s_at_10_Pa": [6200.0, 5600.0, 5200.0], "log10_chance_per_collision_if_the_way_in_is_free": {"rev-vdW-DF2": [-0.1, -0.4, -0.7], "r²SCAN+rVV10": [0.0, -0.2, -0.4], "optB88-vdW": [0.0, -0.1, -0.3], "RPBE": [-14.7, -12.7, -11.2], "range": [14.7, 12.6, 10.9], "range_without_RPBE": [0.1, 0.3, 0.4]}}}, "in_rev-vdW-DF2": {"apart": {"SiCl4*": "Cl to 1 Co", "Cl*": "Cl to 1 Co"}, "along_the_path": {"before": {"eV_against_the_top_on_the_structures_mesh": -0.27, "parting_Cl1–Si2_Å": 2.03, "bonded": "Cl to 1 Co"}, "top": {"eV_against_the_top_on_the_structures_mesh": 0.0, "parting_Cl1–Si2_Å": 2.16, "bonded": "Cl to 1 Co (×2)"}, "after": {"eV_against_the_top_on_the_structures_mesh": -1.15, "parting_Cl1–Si2_Å": 2.31, "bonded": "Cl to 1 Co (×2); Si to 1 Co"}}, "at_the_top": {"bonds_to_the_slab_Å": {"Cl1–Co(s)": [2.33], "Cl5–Co(s)": [2.4]}, "own_bonds_Å": {"Cl1–Si2": 2.16, "Si2–Cl3": 2.07, "Si2–Cl4": 2.06, "Si2–Cl5": 2.12}, "bader_charge_e": -0.24, "bader_charges_e": {"Cl1": -0.68, "Si2": 2.57, "Cl3": -0.71, "Cl4": -0.72, "Cl5": -0.7}, "work_function_eV": {"the_layer_alone": 3.91, "with_it": 4.04}, "wavenumbers_cm-1": "123i 38 53 55 63 113 126 138 162 196 227 269 461 484 541", "moment_of_the_cell_μB": {"the_layer_alone": 0.19, "with_it": 0}, "to_the_nearest_spectators_Å": ["Cl4–H(l) 2.85"], "structure_Å": "Cl1 0.00 0.00 2.20; Si2 1.78 0.96 2.94; Cl3 1.06 1.53 4.79; Cl4 3.19 -0.51 3.26; Cl5 2.85 2.71 2.41; Co(s) -0.42 -0.66 0.01; Co(s) 2.63 2.36 0.05; H(l) 3.38 -3.24 2.49"}}, "notes": ["Some of the clean face's values are from a cell of another width.", "In RPBE the reactant lies above the free molecule at this structure, so barriers and rates from that state mean little there."], "doubts": ["The barrier to getting through the layer from the gas has no estimate here, and may be what limits this step."], "notes_on_the_results": {"doubts": ["Cl* has a moment, but r²SCAN+rVV10 would make the whole slab a magnet. So that method ran without spin, and its energy includes rev-vdW-DF2's change with spin, of -0.00 eV.", "The layer alone has a moment, but r²SCAN+rVV10 would make the whole slab a magnet. So that method ran without spin, and its energy includes rev-vdW-DF2's change with spin, of -0.00 eV."]}, "run_times": ["a search for a fragment's layers with the learned potential PET-MAD (284 atoms): 8,229 s on 16 vCPUs (AMD EPYC).", "anneals by molecular dynamics, and relaxations with a learned potential, and not DFT (154 atoms): 117 s on one shared H100.", "relaxations with a learned potential, and not DFT (154 atoms): 3 s on one shared H100.", "rev-vdW-DF2 relaxation of a slab in our DFT code, 5 runs (154 atoms): 309 to 691 s each on 16 vCPUs (AMD EPYC).", "rev-vdW-DF2 single point on a slab in our DFT code, with a search for lower electronic states, 4 runs (154 to 159 atoms): 78 to 3,207 s each on 16 vCPUs (AMD EPYC, Intel Xeon).", "a search for a fragment's poses with the learned potential PET-MAD (133 atoms): 698 s on 16 vCPUs (AMD EPYC).", "a search for a step's saddles with the learned potential PET-MAD, 3 runs (133 to 159 atoms): 2,093 to 3,663 s each on 16 vCPUs (AMD EPYC, Intel Xeon).", "a search for a fragment's poses among spectators with the learned potential PET-MAD (159 atoms): 464 s on 16 vCPUs (Intel Xeon).", "rev-vdW-DF2 search for a saddle and its ends in our DFT code, with the learned potential PET-MAD choosing the steps, 2 runs (159 atoms): 1,177 to 2,869 s each on 16 vCPUs (AMD EPYC, Intel Xeon).", "r²SCAN+rVV10 single point on a slab in our DFT code, with a search for lower electronic states, 2 runs (154 to 159 atoms): 308 to 317 s each on 16 vCPUs (Intel Xeon).", "optB88-vdW single point on a slab in our DFT code, with a search for lower electronic states, 2 runs (154 to 159 atoms): 175 to 1,054 s each on 16 vCPUs (Intel Xeon).", "RPBE single point on a slab in our DFT code, with a search for lower electronic states, 2 runs (154 to 159 atoms): 104 to 1,480 s each on 16 vCPUs (Intel Xeon).", "rev-vdW-DF2 force constants of an adsorbate by finite differences in our DFT code (159 atoms): 765 s on 16 vCPUs (AMD EPYC)."]}